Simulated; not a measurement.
{"formula": "Sr2LuOsO6", "space_group": "P2_1/c", "property": "Mössbauer parameters", "of": {"nucleus": "189Os"}, "method": {"name": "r²SCAN", "program": "dft", "known_error": "These runs use the DFT code's usual PAW data, as the ground state did."}, "notes": ["The parameters are for atoms at rest. Velocities are for the γ ray of 36.2 keV. The coupling is eQVzz, for the ground level's tabulated quadrupole moment Q of +860 mb (Stone, IAEA, INDC(NDS)-0833, 2021).", "The hyperfine field rests on the calculated magnetic order, leaves out its orbital and dipolar parts, which can be as large, and isn't given as a value. It has hardly been tested at this nucleus, and may be several times off.", "The isomer shift is against a source of ¹⁸⁹Ir, from the density at the nucleus by a straight line that is fitted to the measured shifts of 5 sites. So few sites, none of them in an alloy, make the known error itself unsure, and three of them are complex ions, which we calculated in salts of our own choice. We haven't compared this nucleus's calculated couplings with measured ones.", "Spin–orbit coupling is left out, which can move the gradients at and beside Lu and Os. In our tests it moved some heavy elements' by next to nothing, and Bi's in Bi₂Se₃ by over half.", "The gradients are those of the magnetic state, whose order, uneven filling of the orbitals or slight distortion can give a site a gradient or an asymmetry that the structure's symmetry forbids.", "The gradient at Os depends on how its open d shell is filled, which spin–orbit coupling, left out here, can change. In our tests on four salts of Fe with nearly degenerate d orbitals, the splittings were mostly 1.6 to 3 times too large.", "The remaining notes are on the crystal's structure and ground state.", "The magnetic orders were compared without spin–orbit coupling, which is strong on Os, and can change which is lowest.", "r²SCAN can choose the wrong magnetic order, or give one to a crystal that really has none."], "caution": "The crystal's structure or ground state is in some doubt; see the notes after the results.", "values": {"sites": {"Os": {"isomer_shift_mm_per_s": -0.11, "quadrupole_coupling_mm_per_s": 0.68, "Vzz_1e21_V_per_m2": 0.95, "asymmetry": 0.77, "Vzz_axis": "at 34° to its shortest bond (to O)", "contact_hyperfine_field_T": null}}}, "structure": {"cell": {"a": 5.745, "b": 5.763, "c": 9.934, "beta": 125.12}, "sites": [["Sr", "4e", 0.2564, 0.0285, 0.7507], ["Lu", "2a", 0, 0, 0], ["Os", "2d", 0.5, 0, 0.5], ["O", "4e", 0.1982, 0.0133, 0.2632], ["O", "4e", 0.2646, 0.7051, 0.0338], ["O", "4e", 0.3316, 0.2295, 0.0347]], "relaxed_in": "r²SCAN", "starting_structure": "a guess, made by putting other elements into another crystal's structure, and relaxing or resizing it with learned potentials"}, "ground_state": {"method": "r²SCAN", "program": "dft", "energy_above_hull_meV_per_atom": 0, "magnetic_order": "antiferromagnetic"}, "notes_on_the_results": {"notes": ["At Os the calculation gives a contact hyperfine field of size 105.9 T.", "By Löwdin's projections in the DFT code, Os's d orbitals hold 5.70 electrons, and dxy + dx²−y² − (dxz + dyz)/2 − dz² is 0.00, with z along the axis of Vzz. These counts move charge from anions to cations, so they compare only between sites with like neighbours, and to about 0.03 electron. A positive imbalance makes Vzz more positive, but uneven p orbitals, which aren't counted, often outweigh it.", "The remaining notes are on the crystal's structure and ground state.", "Without a U, the gap in r²SCAN of a compound with moments on an open d shell can be several times too narrow."]}, "run_times": {"this_property": ["r²SCAN single point with electric field gradients (20 atoms, 150 k-points, spin-polarised): 1.9 min on 4 vCPUs (Intel Xeon).", "r²SCAN single point (20 atoms, 150 k-points, spin-polarised): 1.8 min on 16 vCPUs (Intel Xeon).", "Together these used 37 vCPU-minutes."]}}